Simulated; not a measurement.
{"formula": "TlBO2", "space_group": "P4_1", "property": "effective masses", "method": {"name": "r²SCAN without spin–orbit coupling or phonons, as the bare bands' conductivity masses, averaged over each edge's carriers at 300 K", "program": "The DFT code and BoltzTraP2 26.3.1", "known_error": "In our tests against HSE06 with spin–orbit coupling, r²SCAN's mean masses were 8% off for the electrons of 12 semiconductors and 13% off for the holes of nine, which were mostly too light."}, "notes": ["A carrier's mass is the harmonic mean over directions.", "The distance to the next band is the least at one k-point, among the states within 0.1 eV of the edge.", "Spin–orbit coupling on its heavy atoms can change the masses markedly.", "The remaining notes are on the crystal's structure and ground state.", "The gap in r²SCAN is typically 20 to 30% too narrow, by our tests.", "With spin–orbit coupling a gap in r²SCAN is usually too narrow, so it needn't be nearer the real one than the gap without."], "structure": {"cell": {"a": 7.423, "c": 9.381}, "sites": [["Tl", "4a", 0.0253, 0.2624, 0], ["Tl", "4a", 0.2664, 0.732, 0.1598], ["B", "4a", 0.1376, 0.5386, 0.7349], ["B", "4a", 0.406, 0.4532, 0.8847], ["O", "4a", 0.0411, 0.4504, 0.2134], ["O", "4a", 0.212, 0.499, 0.8666], ["O", "4a", 0.2545, 0.5736, 0.622], ["O", "4a", 0.4614, 0.5149, 0.025]], "relaxed_in": "r²SCAN", "starting_structure": "a measured one from the Crystallography Open Database"}, "values": {"electron_mass_mₑ": 1.2, "electron_masses_by_direction_mₑ": {"in the ab plane": 1.4, "along c": 0.96}, "electron_density_of_states_mass_mₑ": 1.1, "effective_density_of_conduction_states_at_300_K_per_cm3": 3e+19, "conduction_bottom_at": "M", "distance_to_the_next_conduction_band_eV": 0.04, "hole_mass_mₑ": 2.8, "hole_masses_by_direction_mₑ": {"in the ab plane": 7.0, "along c": 1.3}, "hole_density_of_states_mass_mₑ": 5.1, "effective_density_of_valence_states_at_300_K_per_cm3": 2.9e+20, "valence_top_at": "M", "distance_to_the_next_valence_band_eV": 0.0}, "ground_state": {"method": "r²SCAN", "program": "dft", "energy_above_hull_meV_per_atom": 0, "magnetic_order": "none"}, "run_times": {"this_property": ["r²SCAN single point with band energies, 6 runs (32 atoms, 3×3×3 k-mesh): from 12 s (bands at 20 k-points) to 1.7 min (bands at 320 k-points) on 16 vCPUs (AMD EPYC), summing to 6.4 min.", "BoltzTraP2, band interpolation and Boltzmann transport (32 atoms, 9 bands, 619 irreducible k-points): 11 s on 4 vCPUs (AMD EPYC).", "Together these used 1.7 vCPU-hours."]}}